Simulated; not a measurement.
{"fragment": "Ru(cyclo[C(CHCH3)CHCHCHCH])", "formula": "RuC7H8", "face": "Ru(10-11)", "about": "Part of a network of reactions for the thermal atomic layer deposition of Ru on itself. The slab was cut from the crystal at rev-vdW-DF2's lattice (a = 2.711, c = 4.276 Å), and is 6.5 Å thick, with its lowest 50% of atoms held. In rev-vdW-DF2 its surface energy is 10% above that of the lowest face that was tried, (0001). In rev-vdW-DF2's tests of this slab with Cl, CO and an adatom, a finer k-mesh than the energies' moved an energy of adsorption by up to 0.02 eV (1.0%), a wider cell (where the site was the same) by 0.008 eV (0.4%), and more held layers by 0.09 eV (4.8%), where the percentages are of those energies' mean size.", "method": "Plane-wave PAW DFT. rev-vdW-DF2 made the structures and vibrations, from starts that learned potentials proposed, and r²SCAN+rVV10, optB88-vdW and RPBE are single points on those structures. optB88-vdW is close kin to rev-vdW-DF2, so their agreement shows little, and RPBE has no dispersion, so it binds large fragments too weakly. A star marks what is adsorbed. Each fragment is alone in its cell on a clean face, where a film that grows is crowded and rough. Energies are electronic, with no zero-point energy unless they say so. The slab is Ru56, with its lowest 28 atoms held, in a cell of 0.93 nm² by 25 Å, with a dipole correction. Its k-mesh is 2×2 shifted for structures and 3×3 for energies, which are extrapolated from a Gaussian smearing of 0.2 eV. Each energy had a search for lower electronic states. rev-vdW-DF2's also tested for a magnet, and the other methods have spin only where it found one. Free molecules and solids were relaxed in rev-vdW-DF2 too, in cells and meshes of their own, and each method has one cutoff for them and the slab. Atoms count as bonded within 1.22 times the sum of their covalent radii plus 0.1 Å, and hollows of different stacking aren't told apart. Wavenumbers are with the slab held still, so by the reduced mass the stretch of a bond to one of its atoms is too low, by up to about half where that atom is much the lighter.", "search": "The learned potential PET-MAD relaxed 112 starts, which were made by docking it at random sites. It then tried 96 changes to the lowest. Another learned potential relaxed 144 more starts. DFT relaxed 5 of the proposed structures.", "known_errors": ["Against 9 binding energies of H, O and small molecules on Ru, Rh and Ir, derived from measurements, the mean absolute error was 0.33 eV (29% of the mean size) in rev-vdW-DF2, 0.49 (43%) in r²SCAN+rVV10, 0.33 (29%) in optB88-vdW and 0.29 (25%) in RPBE. In rev-vdW-DF2, all of them were too strong. RPBE's error is mostly that of NH₃ and two alkanes, which it binds too weakly or not at all. In rev-vdW-DF2, 7 differences between them of over 0.2 eV (0.61 on average) were 25% off, and 100% had the right sign. So rev-vdW-DF2 missed our pass mark (0.2 eV and 25%, with differences under 50% off and 85% right in sign). Trends between faces are barely tested. No measured case had a halogen, a precursor or a large ligand, or was on Mo or a compound.", "In all 26 whole reactions that were checked against tabulated enthalpies (of metal halides, carbonyls and RuO₄), all four methods put the way from the gaseous precursor to the film too far uphill, by a mean 1.6 to 1.9 eV a molecule (47% to 57% of the mean size). Their spread doesn't show this error, and how it's shared among the steps is unknown.", "A random 75 early fragments were searched again, about three times as hard and from another seed. In rev-vdW-DF2 that found a state over 0.1 eV lower (3% of a mean formation energy) in 6 of them, by at most 0.8 eV. The larger ones among them had had about 50 to 65 starts on PET-MAD, where later ones have 112."], "first_starts_that_became_something_else_on_PET-MAD": {"Ru(CH3CHCH(CHC)CHCH)*": 1}, "formation_energy_eV": {"reaction": "Ru(solid) + 7 CH4(g) → Ru(cyclo[C(CHCH3)CHCHCHCH])* + 10 H2(g)", "rev-vdW-DF2": 5.4, "r²SCAN+rVV10": 6.01, "optB88-vdW": 5.44, "RPBE": 7.86, "range": "2.46 eV, 40% of their mean size (0.61 eV without RPBE)", "signs": "agree"}, "in_rev-vdW-DF2": {"bonded": "Ru to 4 Ru; C to 1 Ru (×3); C to 2 Ru", "bonds_to_the_slab_Å": {"Ru1–Ru(s)": [2.36, 2.46, 2.54, 2.67], "C9–Ru(s)": [2.17], "C11–Ru(s)": [2.21], "C13–Ru(s)": [2.24, 2.46], "C15–Ru(s)": [2.16]}, "own_bonds_Å": {"Ru1–C6": 2.15, "C2–C6": 1.52, "C6–C8": 1.44, "C8–C9": 1.47, "C9–C11": 1.47, "C11–C13": 1.49, "C8–C15": 1.45, "C13–C15": 1.45}, "bader_charge_e": -0.44, "bader_charges_e": {"Ru1": 0.1, "C2": 0.03, "C6": -0.15, "C8": -0.04, "C9": -0.13, "C11": -0.17, "C13": -0.18, "C15": -0.13}, "work_function_eV": {"clean": 5.2, "with_it": 4.08}, "d_band_centre_of_the_bonded_atoms_when_clean_eV": -1.38, "largest_move_of_a_slab_atom_Å": 0.12, "wavenumbers_cm-1": "72 79 117 128 163 173 195 205 232 294 321 376 434 451 538 596 622 718 738 754 783 814 864 877 913 948 966 1005 1018 1044 1150 1184 1230 1255 1268 1312 1357 1390 1435 1439 2849 2902 2923 2974 2977 3011 3084 3087", "poses_and_their_eV_above_it_on_the_structures_mesh": [["Ru to 4 Ru; C to 1 Ru (×3); C to 2 Ru", 0.0], ["Ru to 5 Ru; C to 1 Ru (×4); C to 2 Ru", 0.03], ["Ru to 4 Ru; C to 1 Ru", 0.29], ["Ru to 4 Ru; C to 1 Ru (×2); C to 2 Ru (×2)", 0.35], ["Ru to 4 Ru; C to 1 Ru (×2); C to 2 Ru (×3)", 0.36]], "structure_Å": "Ru1 0.00 0.00 1.45; C2 0.36 -1.88 3.80; H3 0.28 -2.72 3.09; H4 0.89 -2.24 4.70; H5 -0.66 -1.61 4.11; C6 1.08 -0.70 3.18; H7 1.07 0.22 3.78; C8 2.36 -0.92 2.54; C9 2.99 -2.21 2.24; H10 2.68 -3.12 2.75; C11 4.38 -1.96 1.83; H12 5.20 -2.58 2.20; C13 4.54 -0.47 1.76; H14 5.52 0.00 1.97; C15 3.31 0.14 2.25; H16 3.24 1.13 2.70; Ru(s) 0.90 -1.33 -0.28; Ru(s) 0.90 1.56 -0.23; Ru(s) -1.69 -1.30 0.08; Ru(s) -1.71 1.51 0.07; Ru(s) 3.15 -2.63 0.11; Ru(s) 5.82 0.11 -0.26; Ru(s) 3.17 0.17 0.10"}, "notes_on_the_results": {"doubts": ["It has a ring that lies on the slab, and holds its Ru by only one carbon, so it's well on the way to splitting."]}, "run_times": ["a search for a fragment's poses with the learned potential PET-MAD (72 atoms): 540 s on 16 vCPUs (AMD EPYC).", "relaxations with a learned potential, and not DFT (72 atoms): 31 s on one shared H100.", "rev-vdW-DF2 relaxation of a slab, 6 runs (56 to 72 atoms): 27 to 227 s each on 16 vCPUs (AMD EPYC, Intel Xeon).", "rev-vdW-DF2 single point on a slab, with a search for lower electronic states, 4 runs (56 to 72 atoms): 19 to 386 s each on 16 vCPUs (AMD EPYC).", "r²SCAN+rVV10 single point on a slab, with a search for lower electronic states, 2 runs (56 to 72 atoms): 107 to 145 s each on 16 vCPUs (AMD EPYC).", "optB88-vdW single point on a slab, with a search for lower electronic states, 2 runs (56 to 72 atoms): 46 to 68 s each on 16 vCPUs (AMD EPYC, Intel Xeon).", "RPBE single point on a slab, with a search for lower electronic states, 2 runs (56 to 72 atoms): 29 to 105 s each on 16 vCPUs (AMD EPYC, Intel Xeon).", "rev-vdW-DF2 force constants of an adsorbate by finite differences in the DFT code, 3 runs (72 atoms): 332 to 414 s each on 16 vCPUs (AMD EPYC)."]}